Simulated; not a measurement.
{"formula": "MgZn3Te4", "space_group": "I-42m", "property": "Pockels effect", "method": {"name": "r²SCAN perturbation theory for χ⁽²⁾, the Raman tensors and the Born charges, and r²SCAN+rVV10 finite displacements for the vibrations at Γ, in a clamped cell at 0 K and at low optical frequency", "program": "The DFT code, with our own scripts for combining those by Veithen, Gonze and Ghosez's formula", "known_error": "In our tests on ten bulk crystals with gaps over 1.5 eV in r²SCAN, a main entry was typically 16% from the measured one and 0.6 to 1.3 times it, but three or four times off against films of AlN and GaN, and other entries were rougher."}, "notes": ["r is in Voigt's notation, with x, y and z along a, b and c. Symmetry gives the entries that aren't listed, and all change sign in the inverted crystal.", "Each largest value is over all polarisations of the light and directions of the field. The field's sense, which isn't given, is the one that makes r positive, and its parts' signs follow that.", "A field E changes the refractive index n by −n³rE/2.", "The values leave out spin–orbit coupling.", "The remaining notes are on the crystal's structure and ground state.", "The gap in r²SCAN+rVV10 is typically 20 to 30% too narrow, by our tests.", "With spin–orbit coupling a gap in r²SCAN+rVV10 is usually too narrow, so it needn't be nearer the real one than the gap without."], "structure": {"cell": {"a": 6.179, "c": 12.318}, "sites": [["Mg", "2a", 0, 0, 0], ["Zn", "2b", 0, 0, 0.5], ["Zn", "4d", 0, 0.5, 0.25], ["Te", "8i", 0.2409, 0.2409, 0.3713]], "relaxed_in": "r²SCAN+rVV10", "starting_structure": "a calculated one from the Alexandria database"}, "values": {"largest_r_pm_per_V": 3.65, "largest_n3r_pm_per_V": 67.6, "largest_n3r_over_the_permittivity_along_the_field_pm_per_V": 7.12, "of_the_largest_r": {"light_polarised": "at θ = 55° from z and φ = 45° from x", "field": "at θ = 54° from z and φ = 45° from x", "electrons_part_pm_per_V": 3.56, "ions_part_pm_per_V": 0.09, "clamped_permittivity_along_the_field": 9.5, "vibrations_that_give_most": [{"frequency_cm-1": 176, "part_pm_per_V": 0.03, "kinetic_energy": "79% on Zn and 21% on Te"}, {"frequency_cm-1": 260, "part_pm_per_V": -0.03, "kinetic_energy": "88% on Mg and 12% on Te"}, {"frequency_cm-1": 175, "part_pm_per_V": 0.03, "kinetic_energy": "60% on Zn and 40% on Te"}]}, "r_pm_per_V": {"r63": 3.18, "r41": 3.15}, "electrons_parts_pm_per_V": {"r63": 3.08, "r41": 3.09}, "ions_parts_pm_per_V": {"r63": 0.11, "r41": 0.06}, "refractive_indices_for_light_polarised": {"across c": 2.647, "along c": 2.64}}, "ground_state": {"method": "r²SCAN+rVV10", "program": "dft", "energy_above_hull_meV_per_atom": 14, "magnetic_order": "none"}, "notes_on_the_results": {"notes": ["The electrons' response keeps r²SCAN's own gap, which is about 2.0 eV on its k-mesh, though a mesh can miss the band edges. The cell is clamped, as above its acoustic resonances, so the part that a piezoelectric strain adds is left out.", "The product n³r is largest for about the same light and field as r.", "The ratio of n³r to the clamped permittivity along the field is largest for about the same light and field as r."]}, "run_times": {"this_property": ["r²SCAN DFPT Raman tensors and χ⁽²⁾ with their ground state (8 atoms, 4×4×4 k-mesh, 6×6×6 k-mesh for the density and further k-points of its own for the field's response): 6.3 min on 16 vCPUs (AMD EPYC).", "r²SCAN+rVV10 finite-difference Γ-point phonons with their ground state (8 atoms, 75 k-points): 35 s on 16 vCPUs (AMD EPYC).", "r²SCAN DFPT permittivity and Born charges with their ground state (8 atoms, 75 k-points, 7×7×7 k-mesh for the density and further k-points of its own for the field's response): 39 s on 16 vCPUs (AMD EPYC).", "Together these used 2.0 vCPU-hours."]}}